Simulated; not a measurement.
{"formula": "Zr2MnNi3", "space_group": "P6_3/mmc", "property": "magnetic ground state among collinear orders", "method": {"name": "r²SCAN", "program": "dft", "known_error": "On metals of V to Ni other than oxides and halides in our tests, it told rightly whether a magnet has a net moment or is an antiferromagnet in 82 of 96, made strong magnets' net moments 14% too large on average, and gave moments to 13 of 22 that have no magnetic order. Its competing phases and elements may have used any of our builds. Put on one zero, their energies agreed within 0.13 meV per atom in nine of ten, but about one magnetic run in fifty ended in another state."}, "notes": ["The moments are spins alone, and a site's is that within a sphere whose radius is about 0.4 of its atom's shortest bond.", "Plain r²SCAN's moments in the antiferromagnetic metals that we tested were about right where the measured ones are large, but 1 to 2 μB too high where those are about 2 μB or less. Plain r²SCAN also gives moments, small or large, to many metals that have no magnetic order."], "caution": "Some of these results are doubtful; see the notes after them.", "values": {"magnetic_order": "antiferromagnetic", "kind_of_order_is_decided_in_this_method": true, "net_moment_μB_per_formula_unit": 0.0, "site_moments_μB": {"Zr": [0.12, -0.12], "Mn": [3.23, -3.23], "Ni": [0.38, -0.38, 0.3, -0.3]}, "list_of_orders": [{"order": "the ground state's order (spins opposed in none of the Mn–Mn pairs at 4.01 Å and 2/3 at 5.00 Å)", "energy_meV_per_magnetic_atom": -13.4}, {"order": "parallel spins", "energy_meV_per_magnetic_atom": 0}, {"order": "spins opposed in half of the Mn–Mn pairs at 4.01 Å and none at 5.00 Å", "energy_meV_per_magnetic_atom": 39}, {"order": "spins opposed in half of the Mn–Mn pairs at 4.01 Å and 2/3 at 5.00 Å", "energy_meV_per_magnetic_atom": 45}, {"order": "spins opposed in all of the Mn–Mn pairs at 4.01 Å and none at 5.00 Å", "energy_meV_per_magnetic_atom": 63}]}, "structure": {"cell": {"a": 5.001, "c": 7.987}, "sites": [["Zr", "4f", "1/3", "2/3", 0.0615], ["Mn", "2a", 0, 0, 0], ["Ni", "6h", 0.8309, 0.6618, 0.25]], "relaxed_in": "r²SCAN", "starting_structure": "a calculated one from the Alexandria database"}, "ground_state": {"method": "r²SCAN", "program": "dft", "energy_above_hull_meV_per_atom": 47}, "notes_on_the_results": {"notes": ["By their coarse meshes of k-points, the list's energies can be several meV off.", "Spins are parallel out to 3.99 Å, and opposed in 2/3 of the Mn–Mn pairs at 5.00 Å and in 2/3 at 6.40 Å. The spins form alternating (100) layers, 4.3 Å apart.", "This is the lowest state found from seven collinear starts. The list's distances and energies, per Mn, are from rougher runs with fewer k-points, on the structure relaxed from parallel spins. With the two compared states relaxed and with the full k-points, this state lies 16.3 meV per Mn below parallel spins. The list leaves out further states, from +94 up."]}}